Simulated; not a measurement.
{"formula": "CaIr4Ge6", "space_group": "I-42m", "property": "optical response and colour of a metal", "method": {"name": "r²SCAN", "program": "dft", "known_error": "In our tests on 21 metals, its reflectance near 633 nm missed the measured one by 4 percentage points in the median, but by 19 to 28 in copper, TiN and AuAl₂, and in an earlier test by 38 in VN."}, "notes": ["The spectrum is that of independent particles, without local fields or spin–orbit coupling. The free electrons' damping isn't calculated, but taken as 0.1 eV. The transitions between bands are smeared by 0.1 eV, and their lifetimes, which would smooth peaks and dips, are left out.", "A reflectance is a flat surface's at normal incidence, and the colour is that of its mirror reflection in daylight. They and ε are means over polarisations. The film is free-standing and has that mean ε, and the sunlight is AM1.5G. The sphere is far smaller than the wavelength, and a value for a range is a mean over photon energy. The dip is the lowest clear local minimum from 390 to 750 nm, and its place is only rough.", "The lowest plasmon is taken as the first energy at which ε₁ rises through zero with an ε₂ under 2, or under 5 if that zero is sharp. The strongest peak of energy loss can lie far higher. Over 8 eV ε₁ often grazes zero, so the plasmon can be many eV wide, and another zero could have counted. Its energy hasn't been tested against measurement."], "values": {"unscreened_plasma_energy_of_free_electrons_eV": 3.05, "least_unscreened_plasma_energy_over_polarisations_eV": 1.3, "polarisation_of_plasmon_and_onset": "across c", "lowest_plasmon_eV": 19.18, "interband_onset_eV": null, "reflectance_percent": {"450 nm": 49, "550 nm": 45, "633 nm": 41, "650 nm": 40}, "permittivity_at_633_nm": {"ε1": 17, "ε2": 8.9}, "dip_in_reflectance": {"wavelength_nm": 410, "reflectance_percent": 45}, "interband_ε2": {"0.5 eV": 29, "0.75 eV": 9.8, "1 eV": 5.6, "1.25 eV": 8.7, "1.5 eV": 6.8, "2 eV": 9.2, "3 eV": 16, "5 eV": 10}, "colour_CIELAB": {"L*": 72, "a*": -1, "b*": -4, "C*": 4}, "sunlight_absorbed_by_an_opaque_piece_percent": 57, "daylight_through_a_10_nm_film_percent": 27, "width_of_hyperbolic_range_eV": 0.05, "absorption_of_a_small_sphere_in_water_um2_per_um3": {"400 to 700 nm": 7.4, "700 to 1350 nm": 5.2}, "mean_interband_ε2_from_800_to_2500_nm": 10}, "structure": {"cell": {"a": 6.591, "c": 8.995}, "sites": [["Ca", "2a", 0, 0, 0], ["Ir", "8i", 0.1825, 0.1825, 0.4147], ["Ge", "4c", 0, 0.5, 0], ["Ge", "8i", 0.1673, 0.1673, 0.6985]], "relaxed_in": "r²SCAN", "starting_structure": "a calculated one from the Open Quantum Materials Database"}, "ground_state": {"method": "r²SCAN", "program": "dft", "energy_above_hull_meV_per_atom": 0, "magnetic_order": "none"}, "notes_on_the_results": {"notes": ["The free electrons' plasma energy is 3.05 eV (3.6 across c and 1.3 along c). The plasmon is given for light polarised across c, where the crystal conducts best. That polarisation's ε₁ first rises through zero at 1.00 eV, but with an ε₂ of 8.2 that is too damped to count as a plasmon. The lowest zero that is sharp, or has little loss, is the plasmon at 19.18 eV.", "Up to 8 eV, the mean ε₂ of the transitions between bands has local peaks of 29 at 0.5 eV and 21 at 2.7 eV. For light polarised across c, the ε₂ of the transitions between bands is already over 1 at 0.3 eV, the lowest energy that is looked at, so no onset is given. A clear window, in which it stays under 1 just above the plasmon, is looked for only where the plasmon lies under 5 eV.", "At 633 nm, depending on the polarisation, it reflects 39% across c and 44% along c, a contrast of 5 points.", "Between 0.5 and 5 eV, a small sphere of it in water absorbs with its most prominent peak at 0.96 eV, where its cross-section for each volume is 8.0 μm² per μm³ and ε is −2.2 + 8.6i for the polarisation that absorbs most. By 5 eV that cross-section has risen further, to 48. The sphere's plasmon needs ε₁ near −3.5 and a small ε₂.", "From 0.67 eV to 0.72 eV the crystal is hyperbolic: ε₁ is negative for one polarisation and positive for another, and in both larger in size than ε₂. The loss matters least at 0.68 eV, where ε is −24 + 23i across c and 17 + 1.6i along c. Its lower end is set by the negative ε₁, and just beyond it ε is −26 + 26i across c. Its upper end is set by the negative ε₁, and just beyond it ε is −18 + 18i across c."]}, "run_times": {"this_property": ["r²SCAN single point with independent-particle optics (11 atoms, 7×7×7 k-mesh, 165 bands, k·p interpolation between the k-points): 2.2 min on 4 vCPUs (AMD EPYC)."]}}